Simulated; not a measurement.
{"material": "amorphous Y₁O₀.₉₁N₀.₃₉ on monolayer MoS₂", "family": "amorphous insulators on monolayer channels", "design": {"channel": "MoS2", "host": "Y", "guest": null, "share": 0.5, "nitrogen": 0.3}, "what": "one periodic stack of partly crystallised Y₁O₀.₉₁N₀.₃₉ and monolayer MoS₂, with two interfaces", "formula": "Mo12Y48H8N20O46S24", "method": "A stack is periodic, with one perfect trigonal prismatic sheet of 12 formula units between the two faces of a film of the insulator. The film was melted and quenched alone by the learned potential PET-MAD, with every mass set to 25 u, and four hydrogens on each face, which extra anions balance (two H₂O in an oxide). Restraints kept it within 21 Å, the anions apart, and each hydrogen on an anion near its face. That potential, with D3's dispersion, laid the sheet on the film and set the stack's height. Then r²SCAN+rVV10 relaxed its atoms for up to about eight steps at Γ, and r²SCAN at one other k-point lined up the sheet and the film's middle by the potentials at their atoms. The insulator's edges are medians over 6 cells of the glass alone, which PET-MAD quenched and r²SCAN relaxed. They are from PBE0 with 1/ε∞ of exact exchange, in one snapshot of PET-MAD's zero-point and 300 K vibrations. The sheet is cut from the 2H crystal, as r²SCAN+rVV10 relaxes that. Its edges are the free sheet's in HSE06, each moved as spin–orbit coupling moves r²SCAN's. The code is our DFT code, but for the crystal, the spin–orbit shifts and the glass's ε∞, which are VASP's.", "check_against_measurements": {"summary": "This method failed its check, against 20 barriers for holes by photoemission on MoS₂ and WS₂ of one or more layers. A change of insulator was 1.31 eV off (root mean square), where 0.5 was allowed and predicting no change gives 1.28. The values were 1.0 eV off, and the worst, one each of TiO₂ and ZnO, 2.5 eV. Three changes of channel on silica were 0.95 eV off, against 0.57. Six conduction edges by internal photoemission were from 0.4 eV too low to 1.4 eV too high. These figures are from before hydrogen was tethered to the anions in the melt. The channel's gap, which the barrier for electrons subtracts, is unchecked, as are the density, the permittivity and the bonds.", "properties": {}}, "caveats": ["The barriers rest on the dipoles of the film's faces, which the potential and the assumed amount of hydrogen set, and the standard errors leave that out. The potential feels no long-range field, and nothing keeps a film unpolarised. So a stack's barriers are for the film's middle, between faces whose own can differ by 2 eV. An insulator that is grown on a sheet may meet it quite differently, and its screening of the sheet's gap isn't included.", "A stack has a gap if r²SCAN gives it over 0.3 eV at its one k-point. The others are averaged in, and the mean is unsound if they are the majority.", "By our own rule, a cell is partly crystallised if its cations' strongest Bragg peak is over half a perfect crystal's. Glassy ones have 0.15 to 0.4 of it, and some lie between.", "The hybrid's gaps of these glasses can miss those of real films by about 2 eV either way. Silica's is 9.9 eV against a measured 8.9 (Afanas'ev and Stesmans, 2000).", "The quick quench leaves defects in some films, such as molecules of water, or silicon with under four anions."], "caution": "Some of these results are doubtful; see the notes after them.", "this_stack": {"electron_barrier_ev": null, "hole_barrier_ev": null, "r2scan_gap_at_one_k_point_ev": 0.054}, "mean_of_all_stacks": {"electron_barrier_ev": null, "hole_barrier_ev": null, "percent_with_a_gap": 18.75}, "partly_crystallised": true, "strongest_bragg_peak_of_the_cations": 0.632, "closest_pair_across_without_hydrogen": {"atoms": "S–N", "angstrom": 2.76}, "hydrogens_on_no_anion": 0, "oxygens_with_two_or_more_hydrogens": 0, "quench_ps": 14.7, "structure_from_learned_potential": {"lattice_angstrom": [[11.0, 0.0, 0.0], [-5.5, 9.526, 0.0], [0.0, 0.0, 24.536]], "sites_fractional": [["Mo", 0.1631, 0.623, 0.0572], ["S", 0.8315, 0.292, 0.9925], ["S", 0.8318, 0.2945, 0.1192], ["Mo", 0.33, 0.9597, 0.0563], ["S", 0.9998, 0.6262, 0.9921], ["S", 0.9964, 0.6253, 0.1177], ["Mo", 0.164, 0.1266, 0.0549], ["S", 0.8322, 0.7957, 0.9903], ["S", 0.83, 0.7953, 0.1173], ["Mo", 0.329, 0.4577, 0.0552], ["S", 0.9979, 0.1282, 0.9915], ["S", 0.9976, 0.1253, 0.1184], ["Mo", 0.4957, 0.7921, 0.0557], ["S", 0.1627, 0.4594, 0.9921], ["S", 0.1644, 0.4577, 0.1204], ["Mo", 0.4986, 0.2957, 0.0558], ["S", 0.1651, 0.9598, 0.9916], ["S", 0.1615, 0.9603, 0.1187], ["Mo", 0.6667, 0.627, 0.0539], ["S", 0.3311, 0.2922, 0.9916], ["S", 0.3305, 0.2925, 0.1188], ["Mo", 0.8306, 0.961, 0.0547], ["S", 0.4969, 0.6264, 0.9919], ["S", 0.5008, 0.6259, 0.1164], ["Mo", 0.664, 0.1283, 0.0564], ["S", 0.3256, 0.7872, 0.995], ["S", 0.3305, 0.7927, 0.1202], ["Mo", 0.8301, 0.4592, 0.055], ["S", 0.4977, 0.1289, 0.9939], ["S", 0.4967, 0.1287, 0.1196], ["Mo", 0.9971, 0.7935, 0.0547], ["S", 0.6646, 0.4596, 0.9908], ["S", 0.6658, 0.4629, 0.1186], ["Mo", 0.9982, 0.2932, 0.0561], ["S", 0.6616, 0.961, 0.9924], ["S", 0.6621, 0.9587, 0.1183], ["Y", 0.6634, 0.6095, 0.67], ["Y", 0.119, 0.1095, 0.3528], ["O", 0.7972, 0.0449, 0.2352], ["Y", 0.1578, 0.8368, 0.8665], ["Y", 0.2073, 0.7026, 0.485], ["O", 0.4625, 0.4112, 0.2729], ["O", 0.7587, 0.1083, 0.6329], ["O", 0.6152, 0.667, 0.5618], ["O", 0.0677, 0.2884, 0.8502], ["O", 0.5309, 0.1539, 0.5675], ["N", 0.4025, 0.9001, 0.6862], ["Y", 0.9937, 0.895, 0.6536], ["O", 0.042, 0.8559, 0.735], ["N", 0.3837, 0.9354, 0.8962], ["Y", 0.4725, 0.4048, 0.3661], ["O", 0.2126, 0.9958, 0.6189], ["O", 0.7166, 0.7654, 0.2681], ["Y", 0.3067, 0.3212, 0.6565], ["N", 0.7037, 0.5548, 0.7557], ["O", 0.5147, 0.8536, 0.564], ["Y", 0.625, 0.0327, 0.7139], ["Y", 0.716, 0.9058, 0.5953], ["N", 0.9969, 0.8487, 0.3262], ["Y", 0.5668, 0.6938, 0.4659], ["O", 0.7285, 0.2815, 0.7006], ["O", 0.3278, 0.2083, 0.7273], ["Y", 0.6946, 0.0651, 0.3719], ["O", 0.7116, 0.3066, 0.8665], ["N", 0.6106, 0.1757, 0.4285], ["O", 0.5481, 0.3757, 0.6415], ["Y", 0.8229, 0.6783, 0.5394], ["Y", 0.7333, 0.5113, 0.8545], ["O", 0.3172, 0.3613, 0.5647], ["Y", 0.7215, 0.5048, 0.2672], ["O", 0.5207, 0.6354, 0.3779], ["Y", 0.953, 0.3146, 0.7012], ["Y", 0.9705, 0.2102, 0.5749], ["O", 0.3961, 0.635, 0.2301], ["Y", 0.0156, 0.7722, 0.416], ["Y", 0.5813, 0.0342, 0.5002], ["N", 0.2332, 0.0429, 0.8316], ["O", 0.9552, 0.4145, 0.7817], ["N", 0.8042, 0.7579, 0.4526], ["O", 0.7218, 0.9802, 0.855], ["Y", 0.3226, 0.6782, 0.7121], ["O", 0.2536, 0.8186, 0.4006], ["Y", 0.0925, 0.7261, 0.2815], ["Y", 0.5005, 0.5714, 0.7993], ["N", 0.0454, 0.7431, 0.5235], ["O", 0.0804, 0.2387, 0.6552], ["O", 0.246, 0.692, 0.5829], ["O", 0.7788, 0.8541, 0.6778], ["O", 0.9265, 0.4929, 0.2683], ["Y", 0.7537, 0.7533, 0.3571], ["Y", 0.2496, 0.3662, 0.4634], ["Y", 0.0391, 0.4373, 0.3612], ["N", 0.5198, 0.0881, 0.7837], ["Y", 0.7123, 0.301, 0.6139], ["O", 0.0854, 0.5634, 0.6899], ["Y", 0.8146, 0.2614, 0.248], ["O", 0.7248, 0.4455, 0.5291], ["Y", 0.272, 0.4259, 0.2758], ["O", 0.4704, 0.3905, 0.4591], ["O", 0.0483, 0.2276, 0.4944], ["Y", 0.2827, 0.9743, 0.7454], ["N", 0.7102, 0.5208, 0.3559], ["Y", 0.4707, 0.1607, 0.8646], ["O", 0.9362, 0.3795, 0.6], ["Y", 0.3591, 0.0494, 0.4154], ["Y", 0.7491, 0.4193, 0.4333], ["O", 0.7814, 0.0525, 0.5236], ["Y", 0.5635, 0.3092, 0.7432], ["O", 0.9537, 0.6477, 0.8414], ["Y", 0.7845, 0.8804, 0.7736], ["O", 0.9379, 0.946, 0.5659], ["N", 0.874, 0.6628, 0.6349], ["Y", 0.1571, 0.5101, 0.8277], ["O", 0.5687, 0.8817, 0.4341], ["O", 0.8529, 0.2525, 0.332], ["Y", 0.9114, 0.0043, 0.4651], ["Y", 0.1513, 0.9699, 0.5304], ["N", 0.3327, 0.5907, 0.4826], ["Y", 0.4691, 0.8645, 0.8279], ["O", 0.9321, 0.7287, 0.2227], ["Y", 0.9644, 0.6294, 0.7501], ["N", 0.1487, 0.171, 0.2566], ["O", 0.6269, 0.2733, 0.2498], ["N", 0.9888, 0.5463, 0.4249], ["N", 0.3473, 0.1654, 0.3449], ["Y", 0.387, 0.1742, 0.26], ["Y", 0.0328, 0.6043, 0.6069], ["Y", 0.3858, 0.6065, 0.5743], ["O", 0.278, 0.4711, 0.7685], ["O", 0.7023, 0.7081, 0.8523], ["Y", 0.5935, 0.8546, 0.2412], ["O", 0.5362, 0.9071, 0.3166], ["O", 0.8637, 0.0084, 0.3793], ["O", 0.8403, 0.1072, 0.7561], ["Y", 0.3882, 0.7352, 0.3677], ["N", 0.2383, 0.7493, 0.7932], ["O", 0.4128, 0.5559, 0.6616], ["O", 0.2083, 0.6061, 0.3127], ["Y", 0.9312, 0.9296, 0.2457], ["Y", 0.372, 0.928, 0.6015], ["Y", 0.8423, 0.2196, 0.8331], ["O", 0.2748, 0.924, 0.2425], ["O", 0.3379, 0.9471, 0.5033], ["O", 0.3892, 0.6344, 0.8664], ["Y", 0.4999, 0.3378, 0.5427], ["N", 0.1341, 0.0232, 0.4413], ["N", 0.2154, 0.3604, 0.3666], ["Y", 0.2371, 0.2384, 0.8096], ["N", 0.561, 0.7893, 0.7595], ["N", 0.4733, 0.362, 0.8301], ["H", 0.1277, 0.1787, 0.2163], ["H", 0.9399, 0.7024, 0.1859], ["H", 0.2936, 0.9036, 0.2062], ["H", 0.4247, 0.6058, 0.1976], ["H", 0.7353, 0.9631, 0.8924], ["H", 0.4424, 0.933, 0.9277], ["H", 0.407, 0.6229, 0.904], ["H", 0.6917, 0.7495, 0.8852]]}, "structure_after_r2scan": {"lattice_angstrom": [[11.0, 0.0, 0.0], [-5.5, 9.526, 0.0], [0.0, 0.0, 24.536]], "sites_fractional": [["Mo", 0.1387, 0.5944, 0.0571], ["S", 0.8067, 0.2619, 0.9923], ["S", 0.8061, 0.2639, 0.1196], ["Mo", 0.3072, 0.9302, 0.0551], ["S", 0.9737, 0.5945, 0.9915], ["S", 0.9709, 0.596, 0.1181], ["Mo", 0.1396, 0.0959, 0.0536], ["S", 0.8061, 0.7635, 0.9906], ["S", 0.8048, 0.7629, 0.1171], ["Mo", 0.3045, 0.4285, 0.0561], ["S", 0.972, 0.0971, 0.9909], ["S", 0.9737, 0.0932, 0.1185], ["Mo", 0.4698, 0.761, 0.056], ["S", 0.1384, 0.429, 0.9927], ["S", 0.1386, 0.4274, 0.1209], ["Mo", 0.4737, 0.2641, 0.0559], ["S", 0.1417, 0.9286, 0.9899], ["S", 0.1405, 0.9312, 0.1169], ["Mo", 0.6391, 0.5961, 0.0542], ["S", 0.3072, 0.2645, 0.9913], ["S", 0.3048, 0.2605, 0.1189], ["Mo", 0.8065, 0.9301, 0.0546], ["S", 0.4702, 0.595, 0.9923], ["S", 0.4739, 0.5951, 0.1188], ["Mo", 0.6377, 0.098, 0.0561], ["S", 0.3018, 0.7589, 0.9935], ["S", 0.3055, 0.7635, 0.1202], ["Mo", 0.8052, 0.429, 0.0551], ["S", 0.4725, 0.0981, 0.9919], ["S", 0.4714, 0.0972, 0.1198], ["Mo", 0.9733, 0.7632, 0.054], ["S", 0.6403, 0.4299, 0.9907], ["S", 0.6403, 0.4322, 0.1189], ["Mo", 0.9729, 0.2616, 0.0563], ["S", 0.6367, 0.9297, 0.9923], ["S", 0.6381, 0.929, 0.1184], ["Y", 0.6711, 0.6176, 0.6674], ["Y", 0.1253, 0.116, 0.3548], ["O", 0.8026, 0.0664, 0.2368], ["Y", 0.1663, 0.8411, 0.8632], ["Y", 0.2303, 0.7229, 0.4851], ["O", 0.4558, 0.4188, 0.272], ["O", 0.7731, 0.1202, 0.6319], ["O", 0.6266, 0.6776, 0.565], ["O", 0.0774, 0.2958, 0.85], ["O", 0.5478, 0.1628, 0.5689], ["N", 0.4168, 0.91, 0.685], ["Y", 0.0001, 0.9001, 0.6536], ["O", 0.053, 0.8621, 0.7343], ["N", 0.3914, 0.9351, 0.8988], ["Y", 0.4682, 0.4131, 0.3672], ["O", 0.2176, 0.9894, 0.6187], ["O", 0.717, 0.7723, 0.2665], ["Y", 0.3155, 0.3303, 0.6569], ["N", 0.7107, 0.5612, 0.7547], ["O", 0.5251, 0.8569, 0.5558], ["Y", 0.6382, 0.0435, 0.7129], ["Y", 0.7252, 0.9151, 0.5943], ["N", 0.9961, 0.8554, 0.3278], ["Y", 0.5737, 0.7296, 0.4673], ["O", 0.7388, 0.2901, 0.7012], ["O", 0.335, 0.2143, 0.7271], ["Y", 0.7051, 0.0833, 0.369], ["O", 0.7231, 0.3149, 0.8687], ["N", 0.6288, 0.192, 0.4276], ["O", 0.5557, 0.3815, 0.6417], ["Y", 0.8263, 0.6836, 0.5368], ["Y", 0.7407, 0.5175, 0.8521], ["O", 0.3233, 0.362, 0.5631], ["Y", 0.7, 0.5106, 0.2653], ["O", 0.5239, 0.6516, 0.381], ["Y", 0.9639, 0.3233, 0.7002], ["Y", 0.9777, 0.221, 0.5735], ["O", 0.4146, 0.6487, 0.2468], ["Y", 0.028, 0.7875, 0.4166], ["Y", 0.5947, 0.0518, 0.4988], ["N", 0.2466, 0.0507, 0.8319], ["O", 0.9664, 0.4224, 0.7815], ["N", 0.8064, 0.7707, 0.4523], ["O", 0.7322, 0.988, 0.8545], ["Y", 0.334, 0.6879, 0.711], ["O", 0.2631, 0.8344, 0.4007], ["Y", 0.0815, 0.7276, 0.2819], ["Y", 0.5103, 0.5776, 0.7972], ["N", 0.0538, 0.7511, 0.5199], ["O", 0.0917, 0.2526, 0.653], ["O", 0.26, 0.7033, 0.5823], ["O", 0.7862, 0.8605, 0.6773], ["O", 0.9066, 0.5178, 0.2518], ["Y", 0.7542, 0.7561, 0.3589], ["Y", 0.2596, 0.3648, 0.468], ["Y", 0.0535, 0.4355, 0.3771], ["N", 0.5314, 0.0953, 0.7844], ["Y", 0.7242, 0.3166, 0.6152], ["O", 0.0954, 0.5721, 0.6893], ["Y", 0.8176, 0.2874, 0.2494], ["O", 0.7254, 0.4539, 0.5258], ["Y", 0.2585, 0.4262, 0.2793], ["O", 0.4572, 0.3459, 0.4559], ["O", 0.0469, 0.2504, 0.4897], ["Y", 0.2939, 0.9819, 0.7438], ["N", 0.7037, 0.5257, 0.3536], ["Y", 0.4831, 0.1664, 0.8638], ["O", 0.9463, 0.3922, 0.5999], ["Y", 0.3748, 0.0732, 0.4177], ["Y", 0.7498, 0.4278, 0.4309], ["O", 0.7886, 0.0572, 0.5219], ["Y", 0.5716, 0.317, 0.7417], ["O", 0.9616, 0.6553, 0.8407], ["Y", 0.7915, 0.8863, 0.7723], ["O", 0.9501, 0.9605, 0.5664], ["N", 0.8816, 0.6692, 0.6323], ["Y", 0.1687, 0.5171, 0.8259], ["O", 0.5605, 0.899, 0.43], ["O", 0.8672, 0.287, 0.3333], ["Y", 0.9223, 0.0182, 0.464], ["Y", 0.1571, 0.977, 0.5311], ["N", 0.3391, 0.592, 0.4828], ["Y", 0.4791, 0.8725, 0.826], ["O", 0.98, 0.7888, 0.215], ["Y", 0.9754, 0.6364, 0.7499], ["N", 0.1484, 0.1771, 0.2585], ["O", 0.6211, 0.2805, 0.2492], ["N", 0.9957, 0.5619, 0.4295], ["N", 0.352, 0.1738, 0.3452], ["Y", 0.3839, 0.1772, 0.2611], ["Y", 0.0462, 0.617, 0.6064], ["Y", 0.3957, 0.6121, 0.5739], ["O", 0.2883, 0.476, 0.7673], ["O", 0.7103, 0.7149, 0.8507], ["Y", 0.6022, 0.8745, 0.2405], ["O", 0.5444, 0.9266, 0.3145], ["O", 0.8717, 0.0262, 0.3787], ["O", 0.851, 0.114, 0.7552], ["Y", 0.3927, 0.75, 0.3613], ["N", 0.2478, 0.757, 0.7923], ["O", 0.4223, 0.5631, 0.6608], ["O", 0.1846, 0.5936, 0.3162], ["Y", 0.9355, 0.9453, 0.2507], ["Y", 0.3864, 0.9377, 0.6002], ["Y", 0.8526, 0.2283, 0.832], ["O", 0.2814, 0.9277, 0.2466], ["O", 0.3494, 0.9654, 0.5045], ["O", 0.3997, 0.642, 0.865], ["Y", 0.505, 0.3339, 0.542], ["N", 0.1399, 0.0353, 0.4428], ["N", 0.2232, 0.3646, 0.3682], ["Y", 0.2475, 0.2447, 0.8099], ["N", 0.5673, 0.7968, 0.7591], ["N", 0.4842, 0.3672, 0.83], ["H", 0.1269, 0.1845, 0.2182], ["H", 0.9543, 0.7251, 0.1848], ["H", 0.2812, 0.9106, 0.208], ["H", 0.4773, 0.609, 0.2427], ["H", 0.7455, 0.9701, 0.8918], ["H", 0.4409, 0.8983, 0.9234], ["H", 0.4185, 0.6264, 0.902], ["H", 0.6994, 0.7606, 0.8822]]}, "definitions": "The barrier for holes is the channel's valence edge less the insulator's, and that for electrons is the insulator's conduction edge less the channel's. By our own rule, the glass's valence edge passes over one filled level for every 20 anions, which in oxides usually puts it 0.2 to 0.7 eV under the highest, and with nitrogen can put it further. Its conduction edge passes over up to as many empty levels that are spread over fewer than ten atoms.", "notes_on_the_results": {"caveats": ["Half or more of this design's stacks partly crystallised, so its mean barriers aren't those of a wholly amorphous insulator."], "why_null": "Most of this design's stacks have no gap, so charge can cross their interfaces and pin the line-up. The mean barriers are left null, as are those of each stack with no gap."}, "run_times": ["r²SCAN and HSE06 on the channel in our DFT code, 2 runs (3 to 12 atoms): 8 to 30 s each on 16 vCPUs (AMD EPYC, Intel Xeon).", "melt, quench and vibrations of the glass with PET-MAD, 6 runs (99 atoms): 997 to 1,136 s each on 4 vCPUs (Intel Xeon).", "r²SCAN relaxation of the glass in our DFT code, 6 runs (99 atoms): 90 to 743 s each on 16 vCPUs (AMD EPYC).", "levels of the glass in our DFT code, once with HSE06 and twice with dielectric-dependent PBE0, 6 runs (99 atoms): 201 to 365 s each on 16 vCPUs (AMD EPYC).", "melt and quench of the film with PET-MAD, 16 runs (122 atoms): 657 to 1,640 s each on 4 vCPUs (AMD EPYC, Intel Xeon).", "relaxation of the sheet on the film with PET-MAD and D3, 16 runs (158 atoms): 178 to 999 s each on 4 vCPUs (AMD EPYC, Intel Xeon).", "r²SCAN+rVV10 relaxation of the stack in our DFT code, 16 runs (158 atoms): 54 to 138 s each on 16 vCPUs (AMD EPYC, Intel Xeon)."]}